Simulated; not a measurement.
{"material": "amorphous Nb₂Sr₂O₇ on 4H-SiC", "family": "amorphous insulators on GaN and silicon carbide", "design": {"channel": "4H-SiC", "host": "Sr", "guest": "Nb", "share": 0.5, "nitrogen": 0}, "what": "one periodic stack of amorphous Nb₂Sr₂O₇ and 4H-SiC(0001), with two interfaces", "formula": "Nb16Sr16C120H24O68Si120", "method": "Quenched from the melt with the learned potential PET-MAD, and partly relaxed in r²SCAN with the channel's inner planes held. The barriers use this stack's line-up, HSE06 edges for the channel, and dielectric-dependent PBE0 edges for the vibrating glass. The channel is two mirrored halves, whose backs are capped with hydrogen and face each other across a gap.", "check_against_measurements": {"summary": "Barriers for holes were compared with 18 photoemission values from three groups, mostly of simple oxides on GaN. A change of insulator within one group's values was 0.63 eV off, against 1.03 eV for predicting no change, but among the metal oxides alone it was hardly better than predicting no change. Barriers for electrons failed the same check (1.6 eV off, no better than no change), and oxynitrides, the interface's own dipole and the other properties are unchecked.", "properties": {"barrier for holes": {"bar": "missed, with an error in a change of 0.63 eV, where 0.5 was allowed and predicting no change gives 1.03", "least_change_taken_as_resolved": "0.65 eV"}}, "failed": {"barrier for electrons": "an error in a change of 1.63 eV, against a bar of 0.50 and 1.60 for predicting no change"}}, "known_limit": "Against 12 measured cases on GaN and SiC, ten of this method's conduction edges were within about 0.8 eV, as often high as low. MgO's was about 3 eV too low, and that of an oxide of Al and Ti 1.5 eV too high. So a change in the barrier for electrons between insulators was no better than predicting none.", "caveats": ["By our own rule, a cell is partly crystallised if its cations' strongest Bragg peak is over half a perfect crystal's. Glassy ones have 0.15 to 0.4 of it, and some lie between.", "The hybrid's gaps of these glasses can miss those of real films by about 2 eV either way. Silica's is 9.9 eV against a measured 8.9 (Afanas'ev and Stesmans, 2000), and MgO's barriers on GaN are 2.3 eV for holes and 0.1 for electrons, against a measured 1.2 and 2.8 (Supardan and colleagues, 2019)."], "quench_ps": 13.8, "partly_crystallised": false, "strongest_bragg_peak_of_the_cations": 0.265, "barriers_ev": {"electrons": -1.336, "holes": 4.103}, "r2scan_gap_at_one_k_point_ev": 0.196, "largest_force_left_ev_angstrom": 0.089, "structure_from_learned_potential": {"lattice_angstrom": [[9.228, 5.328, 0.0], [-9.228, 5.328, 0.0], [0.0, 0.0, 51.262]], "sites_fractional": [["Si", 0.9981, 0.5006, 0.5335], ["Si", 0.1615, 0.8301, 0.5361], ["Si", 0.9994, 0.9995, 0.5355], ["Si", 0.169, 0.3364, 0.5358], ["Si", 0.338, 0.6732, 0.5354], ["Si", 0.3293, 0.1606, 0.5369], ["Si", 0.5028, 0.5111, 0.5357], ["Si", 0.6695, 0.8389, 0.5335], ["Si", 0.5048, 0.0046, 0.5342], ["Si", 0.667, 0.3354, 0.5345], ["Si", 0.834, 0.6662, 0.5344], ["Si", 0.8346, 0.1708, 0.5329], ["C", 0.1679, 0.6673, 0.5228], ["C", 0.3331, 0.9978, 0.5231], ["C", 0.1671, 0.1674, 0.5233], ["C", 0.3352, 0.5047, 0.5229], ["C", 0.5022, 0.8374, 0.5219], ["C", 0.4983, 0.3364, 0.5245], ["C", 0.6696, 0.6708, 0.5223], ["C", 0.8352, 0.0034, 0.5219], ["C", 0.6671, 0.1708, 0.5214], ["C", 0.8315, 0.5002, 0.5215], ["C", 0.9986, 0.833, 0.5224], ["C", 0.0027, 0.336, 0.5219], ["Si", 0.1673, 0.667, 0.4859], ["Si", 0.3328, 0.9994, 0.4862], ["Si", 0.1669, 0.1667, 0.4863], ["Si", 0.3335, 0.5006, 0.486], ["Si", 0.4999, 0.8339, 0.4854], ["Si", 0.4991, 0.3338, 0.4865], ["Si", 0.6672, 0.6671, 0.4855], ["Si", 0.834, 0.0005, 0.4854], ["Si", 0.6664, 0.1675, 0.4851], ["Si", 0.8328, 0.4999, 0.4852], ["Si", 0.9999, 0.8333, 0.4858], ["Si", 0.001, 0.3339, 0.4854], ["C", 0.1667, 0.5, 0.4733], ["C", 0.3333, 0.8333, 0.4733], ["C", 0.1667, 1.0, 0.4733], ["C", 0.3333, 0.3333, 0.4733], ["C", 0.5, 0.6667, 0.4733], ["C", 0.5, 0.1667, 0.4733], ["C", 0.6667, 0.5, 0.4733], ["C", 0.8333, 0.8333, 0.4733], ["C", 0.6667, 1.0, 0.4733], ["C", 0.8333, 0.3333, 0.4733], ["C", 0.0, 0.6667, 0.4733], ["C", 0.0, 0.1667, 0.4733], ["Si", 0.1667, 0.5, 0.4364], ["Si", 0.3333, 0.8333, 0.4364], ["Si", 0.1667, 1.0, 0.4364], ["Si", 0.3333, 0.3333, 0.4364], ["Si", 0.5, 0.6667, 0.4364], ["Si", 0.5, 0.1667, 0.4364], ["Si", 0.6667, 0.5, 0.4364], ["Si", 0.8333, 0.8333, 0.4364], ["Si", 0.6667, 1.0, 0.4364], ["Si", 0.8333, 0.3333, 0.4364], ["Si", 0.0, 0.6667, 0.4364], ["Si", 0.0, 0.1667, 0.4364], ["C", 0.1667, 0.6667, 0.4241], ["C", 0.3333, 0.0, 0.4241], ["C", 0.1667, 0.1667, 0.4241], ["C", 0.3333, 0.5, 0.4241], ["C", 0.5, 0.8333, 0.4241], ["C", 0.5, 0.3333, 0.4241], ["C", 0.6667, 0.6667, 0.4241], ["C", 0.8333, 0.0, 0.4241], ["C", 0.6667, 0.1667, 0.4241], ["C", 0.8333, 0.5, 0.4241], ["C", 0.0, 0.8333, 0.4241], ["C", 0.0, 0.3333, 0.4241], ["Si", 0.1667, 0.6667, 0.3872], ["Si", 0.3333, 0.0, 0.3872], ["Si", 0.1667, 0.1667, 0.3872], ["Si", 0.3333, 0.5, 0.3872], ["Si", 0.5, 0.8333, 0.3872], ["Si", 0.5, 0.3333, 0.3872], ["Si", 0.6667, 0.6667, 0.3872], ["Si", 0.8333, 0.0, 0.3872], ["Si", 0.6667, 0.1667, 0.3872], ["Si", 0.8333, 0.5, 0.3872], ["Si", 0.0, 0.8333, 0.3872], ["Si", 0.0, 0.3333, 0.3872], ["C", 1.0, 0.5, 0.3751], ["C", 0.1667, 0.8333, 0.3751], ["C", 0.0, 0.0, 0.3751], ["C", 0.1667, 0.3333, 0.3751], ["C", 0.3333, 0.6667, 0.3751], ["C", 0.3333, 0.1667, 0.3751], ["C", 0.5, 0.5, 0.3751], ["C", 0.6667, 0.8333, 0.3751], ["C", 0.5, 1.0, 0.3751], ["C", 0.6667, 0.3333, 0.3751], ["C", 0.8333, 0.6667, 0.3751], ["C", 0.8333, 0.1667, 0.3751], ["Si", 1.0, 0.5, 0.3381], ["Si", 0.1667, 0.8333, 0.3381], ["Si", 0.0, 0.0, 0.3381], ["Si", 0.1667, 0.3333, 0.3381], ["Si", 0.3333, 0.6667, 0.3381], ["Si", 0.3333, 0.1667, 0.3381], ["Si", 0.5, 0.5, 0.3381], ["Si", 0.6667, 0.8333, 0.3381], ["Si", 0.5, 1.0, 0.3381], ["Si", 0.6667, 0.3333, 0.3381], ["Si", 0.8333, 0.6667, 0.3381], ["Si", 0.8333, 0.1667, 0.3381], ["C", 0.1667, 0.6667, 0.3258], ["C", 0.3333, 0.0, 0.3258], ["C", 0.1667, 0.1667, 0.3258], ["C", 0.3333, 0.5, 0.3258], ["C", 0.5, 0.8333, 0.3258], ["C", 0.5, 0.3333, 0.3258], ["C", 0.6667, 0.6667, 0.3258], ["C", 0.8333, 0.0, 0.3258], ["C", 0.6667, 0.1667, 0.3258], ["C", 0.8333, 0.5, 0.3258], ["C", 0.0, 0.8333, 0.3258], ["C", 0.0, 0.3333, 0.3258], ["H", 0.1667, 0.6667, 0.3049], ["H", 0.3333, 0.0, 0.3049], ["H", 0.1667, 0.1667, 0.3049], ["H", 0.3333, 0.5, 0.3049], ["H", 0.5, 0.8333, 0.3049], ["H", 0.5, 0.3333, 0.3049], ["H", 0.6667, 0.6667, 0.3049], ["H", 0.8333, 0.0, 0.3049], ["H", 0.6667, 0.1667, 0.3049], ["H", 0.8333, 0.5, 0.3049], ["H", 0.0, 0.8333, 0.3049], ["H", 0.0, 0.3333, 0.3049], ["Si", 0.998, 0.4909, 0.9986], ["Si", 0.1628, 0.8306, 0.9982], ["Si", 0.9987, 0.0023, 0.997], ["Si", 0.1717, 0.3368, 0.0005], ["Si", 0.3329, 0.6681, 0.0013], ["Si", 0.3384, 0.1744, 0.998], ["Si", 0.5019, 0.503, 0.001], ["Si", 0.6635, 0.8338, 0.0014], ["Si", 0.4961, 0.0031, 0.0009], ["Si", 0.6676, 0.3387, 0.9996], ["Si", 0.8369, 0.6676, 0.9994], ["Si", 0.822, 0.1601, 0.0], ["C", 0.1634, 0.6637, 0.0117], ["C", 0.3294, 0.0015, 0.0114], ["C", 0.1679, 0.1675, 0.0109], ["C", 0.3353, 0.5024, 0.0133], ["C", 0.4986, 0.8364, 0.013], ["C", 0.5017, 0.337, 0.0125], ["C", 0.6683, 0.6688, 0.0122], ["C", 0.8315, 0.9992, 0.012], ["C", 0.6631, 0.1696, 0.0125], ["C", 0.8356, 0.5002, 0.012], ["C", 0.0002, 0.8368, 0.0114], ["C", 0.9971, 0.3258, 0.0117], ["Si", 0.1654, 0.6661, 0.0486], ["Si", 0.332, 0.0003, 0.0485], ["Si", 0.1667, 0.1661, 0.0482], ["Si", 0.3335, 0.5001, 0.0496], ["Si", 0.4996, 0.834, 0.0495], ["Si", 0.5002, 0.3336, 0.049], ["Si", 0.6673, 0.6671, 0.0491], ["Si", 0.8338, 0.0, 0.0489], ["Si", 0.6662, 0.1676, 0.0492], ["Si", 0.8341, 0.5002, 0.0487], ["Si", 0.0004, 0.8344, 0.0483], ["Si", 0.9993, 0.3317, 0.0487], ["C", 0.1667, 0.5, 0.0613], ["C", 0.3333, 0.8333, 0.0613], ["C", 0.1667, 1.0, 0.0613], ["C", 0.3333, 0.3333, 0.0613], ["C", 0.5, 0.6667, 0.0613], ["C", 0.5, 0.1667, 0.0613], ["C", 0.6667, 0.5, 0.0613], ["C", 0.8333, 0.8333, 0.0613], ["C", 0.6667, 1.0, 0.0613], ["C", 0.8333, 0.3333, 0.0613], ["C", 0.0, 0.6667, 0.0613], ["C", 0.0, 0.1667, 0.0613], ["Si", 0.1667, 0.5, 0.0982], ["Si", 0.3333, 0.8333, 0.0982], ["Si", 0.1667, 1.0, 0.0982], ["Si", 0.3333, 0.3333, 0.0982], ["Si", 0.5, 0.6667, 0.0982], ["Si", 0.5, 0.1667, 0.0982], ["Si", 0.6667, 0.5, 0.0982], ["Si", 0.8333, 0.8333, 0.0982], ["Si", 0.6667, 1.0, 0.0982], ["Si", 0.8333, 0.3333, 0.0982], ["Si", 0.0, 0.6667, 0.0982], ["Si", 0.0, 0.1667, 0.0982], ["C", 0.1667, 0.6667, 0.1105], ["C", 0.3333, 0.0, 0.1105], ["C", 0.1667, 0.1667, 0.1105], ["C", 0.3333, 0.5, 0.1105], ["C", 0.5, 0.8333, 0.1105], ["C", 0.5, 0.3333, 0.1105], ["C", 0.6667, 0.6667, 0.1105], ["C", 0.8333, 0.0, 0.1105], ["C", 0.6667, 0.1667, 0.1105], ["C", 0.8333, 0.5, 0.1105], ["C", 0.0, 0.8333, 0.1105], ["C", 0.0, 0.3333, 0.1105], ["Si", 0.1667, 0.6667, 0.1474], ["Si", 0.3333, 0.0, 0.1474], ["Si", 0.1667, 0.1667, 0.1474], ["Si", 0.3333, 0.5, 0.1474], ["Si", 0.5, 0.8333, 0.1474], ["Si", 0.5, 0.3333, 0.1474], ["Si", 0.6667, 0.6667, 0.1474], ["Si", 0.8333, 0.0, 0.1474], ["Si", 0.6667, 0.1667, 0.1474], ["Si", 0.8333, 0.5, 0.1474], ["Si", 0.0, 0.8333, 0.1474], ["Si", 0.0, 0.3333, 0.1474], ["C", 1.0, 0.5, 0.1595], ["C", 0.1667, 0.8333, 0.1595], ["C", 0.0, 0.0, 0.1595], ["C", 0.1667, 0.3333, 0.1595], ["C", 0.3333, 0.6667, 0.1595], ["C", 0.3333, 0.1667, 0.1595], ["C", 0.5, 0.5, 0.1595], ["C", 0.6667, 0.8333, 0.1595], ["C", 0.5, 1.0, 0.1595], ["C", 0.6667, 0.3333, 0.1595], ["C", 0.8333, 0.6667, 0.1595], ["C", 0.8333, 0.1667, 0.1595], ["Si", 1.0, 0.5, 0.1965], ["Si", 0.1667, 0.8333, 0.1965], ["Si", 0.0, 0.0, 0.1965], ["Si", 0.1667, 0.3333, 0.1965], ["Si", 0.3333, 0.6667, 0.1965], ["Si", 0.3333, 0.1667, 0.1965], ["Si", 0.5, 0.5, 0.1965], ["Si", 0.6667, 0.8333, 0.1965], ["Si", 0.5, 1.0, 0.1965], ["Si", 0.6667, 0.3333, 0.1965], ["Si", 0.8333, 0.6667, 0.1965], ["Si", 0.8333, 0.1667, 0.1965], ["C", 0.1667, 0.6667, 0.2088], ["C", 0.3333, 0.0, 0.2088], ["C", 0.1667, 0.1667, 0.2088], ["C", 0.3333, 0.5, 0.2088], ["C", 0.5, 0.8333, 0.2088], ["C", 0.5, 0.3333, 0.2088], ["C", 0.6667, 0.6667, 0.2088], ["C", 0.8333, 0.0, 0.2088], ["C", 0.6667, 0.1667, 0.2088], ["C", 0.8333, 0.5, 0.2088], ["C", 0.0, 0.8333, 0.2088], ["C", 0.0, 0.3333, 0.2088], ["H", 0.1667, 0.6667, 0.2296], ["H", 0.3333, 0.0, 0.2296], ["H", 0.1667, 0.1667, 0.2296], ["H", 0.3333, 0.5, 0.2296], ["H", 0.5, 0.8333, 0.2296], ["H", 0.5, 0.3333, 0.2296], ["H", 0.6667, 0.6667, 0.2296], ["H", 0.8333, 0.0, 0.2296], ["H", 0.6667, 0.1667, 0.2296], ["H", 0.8333, 0.5, 0.2296], ["H", 0.0, 0.8333, 0.2296], ["H", 0.0, 0.3333, 0.2296], ["Sr", 0.6297, 0.3265, 0.651], ["O", 0.3358, 0.8042, 0.7262], ["O", 0.6748, 0.3364, 0.5674], ["O", 0.1439, 0.8162, 0.5672], ["O", 0.6502, 0.8376, 0.9687], ["O", 0.2684, 0.3817, 0.7887], ["O", 0.5139, 0.5445, 0.5676], ["Sr", 0.6392, 0.9669, 0.6543], ["O", 0.1429, 0.7275, 0.6855], ["O", 0.9794, 0.4974, 0.565], ["O", 0.1288, 0.1755, 0.6852], ["O", 0.4936, 0.6869, 0.9246], ["Sr", 0.7521, 0.3838, 0.774], ["O", 0.1819, 0.6107, 0.6441], ["Nb", 0.566, 0.1811, 0.7102], ["O", 0.0891, 0.312, 0.7358], ["Nb", 0.127, 0.4054, 0.7684], ["O", 0.0973, 0.9318, 0.7029], ["O", 0.7741, 0.0112, 0.9232], ["O", 0.9595, 0.7884, 0.6564], ["Nb", 0.3488, 0.5211, 0.9458], ["O", 0.1582, 0.8207, 0.9668], ["O", 0.3748, 0.6864, 0.8751], ["Sr", 0.9902, 0.2307, 0.942], ["O", 0.1988, 0.3619, 0.9684], ["O", 0.2077, 0.5302, 0.9225], ["Sr", 0.308, 0.0048, 0.9366], ["O", 0.6916, 0.1582, 0.6875], ["O", 0.6624, 0.836, 0.5654], ["Nb", 0.2674, 0.9086, 0.7054], ["O", 0.4974, 0.0037, 0.9688], ["Sr", 0.9293, 0.8303, 0.6021], ["O", 0.467, 0.7393, 0.6714], ["Sr", 0.1589, 0.5261, 0.5947], ["O", 0.326, 0.1416, 0.5681], ["O", 0.6945, 0.4902, 0.6136], ["Sr", 0.3306, 0.9339, 0.5953], ["O", 0.5398, 0.1486, 0.6148], ["Nb", 0.4657, 0.5187, 0.7994], ["O", 0.588, 0.4669, 0.7842], ["Sr", 0.8305, 0.1042, 0.7218], ["O", 0.4871, 0.6914, 0.7832], ["O", 0.415, 0.5362, 0.6169], ["O", 0.6813, 0.534, 0.9196], ["Nb", 0.4497, 0.7342, 0.7477], ["O", 0.3689, 0.2633, 0.6415], ["O", 0.368, 0.0875, 0.7272], ["Sr", 0.4984, 0.5435, 0.8844], ["O", 0.9921, 0.4601, 0.9677], ["O", 0.4102, 0.0119, 0.6819], ["Nb", 0.0205, 0.6455, 0.6538], ["O", 0.6244, 0.885, 0.7401], ["O", 0.295, 0.452, 0.6715], ["Sr", 0.9892, 0.1607, 0.5952], ["O", 0.7399, 0.0515, 0.6121], ["O", 0.2069, 0.5944, 0.7588], ["O", 0.5572, 0.337, 0.6983], ["O", 0.6639, 0.3497, 0.9676], ["Nb", 0.5504, 0.3714, 0.94], ["Nb", 0.6831, 0.1545, 0.5923], ["Nb", 0.3333, 0.7279, 0.9064], ["O", 0.5021, 0.5082, 0.9684], ["O", 0.8827, 0.4796, 0.666], ["O", 0.3458, 0.6631, 0.9695], ["O", 0.5305, 0.0211, 0.5664], ["O", 0.1349, 0.3389, 0.6269], ["O", 0.3626, 0.1986, 0.9666], ["Nb", 0.9999, 0.9677, 0.6743], ["O", 0.8272, 0.6437, 0.5667], ["Nb", 0.5396, 0.7103, 0.5925], ["Nb", 0.3639, 0.6222, 0.6453], ["O", 0.7837, 0.1343, 0.9682], ["O", 0.1688, 0.3442, 0.5673], ["Sr", 0.4467, 0.3393, 0.5954], ["O", 0.4374, 0.7827, 0.6177], ["O", 0.3801, 0.3916, 0.9237], ["O", 0.9877, 0.9896, 0.5667], ["O", 0.8391, 0.665, 0.9681], ["Nb", 0.6244, 0.966, 0.9458], ["Nb", 0.8318, 0.4992, 0.5912], ["O", 0.9544, 0.3539, 0.7838], ["O", 0.4142, 0.5744, 0.729], ["Sr", 0.1936, 0.5493, 0.705], ["Sr", 0.7905, 0.7903, 0.9377], ["O", 0.8321, 0.9567, 0.6838], ["O", 0.9876, 0.0109, 0.9654], ["O", 0.6874, 0.2257, 0.7391], ["O", 0.0556, 0.0592, 0.6399], ["O", 0.3575, 0.6903, 0.5674], ["O", 0.6892, 0.7699, 0.6145], ["Sr", 0.3283, 0.3105, 0.7171], ["Sr", 0.9906, 0.6182, 0.939], ["O", 0.8411, 0.339, 0.6069], ["O", 0.4923, 0.5259, 0.834], ["O", 0.9951, 0.642, 0.6148], ["O", 0.5156, 0.226, 0.919], ["O", 0.8265, 0.1742, 0.5644], ["Nb", 0.2092, 0.2699, 0.6512], ["O", 0.187, 0.773, 0.9073], ["O", 0.4772, 0.9228, 0.9197]]}, "structure_after_r2scan": {"lattice_angstrom": [[9.228, 5.328, 0.0], [-9.228, 5.328, 0.0], [0.0, 0.0, 51.262]], "sites_fractional": [["Si", 0.9984, 0.4985, 0.533], ["Si", 0.1616, 0.8278, 0.5358], ["Si", 0.9988, 0.9975, 0.5357], ["Si", 0.1679, 0.3343, 0.5355], ["Si", 0.3385, 0.6703, 0.5349], ["Si", 0.3278, 0.1579, 0.5366], ["Si", 0.5021, 0.5073, 0.5351], ["Si", 0.6685, 0.8356, 0.5333], ["Si", 0.5034, 0.0016, 0.5339], ["Si", 0.667, 0.3333, 0.5339], ["Si", 0.8341, 0.6646, 0.534], ["Si", 0.8341, 0.1682, 0.5325], ["C", 0.1683, 0.6653, 0.5228], ["C", 0.3325, 0.996, 0.5231], ["C", 0.1661, 0.1655, 0.5234], ["C", 0.3348, 0.5018, 0.5228], ["C", 0.5021, 0.8353, 0.5219], ["C", 0.4978, 0.3337, 0.5247], ["C", 0.6691, 0.6682, 0.5223], ["C", 0.8345, 0.0008, 0.5221], ["C", 0.6667, 0.1685, 0.5215], ["C", 0.8317, 0.4986, 0.5215], ["C", 0.9988, 0.8319, 0.5226], ["C", 0.0018, 0.3337, 0.5218], ["Si", 0.1674, 0.6666, 0.4857], ["Si", 0.3327, 0.9989, 0.486], ["Si", 0.1665, 0.1662, 0.4862], ["Si", 0.3334, 0.5001, 0.4858], ["Si", 0.4999, 0.8336, 0.4852], ["Si", 0.499, 0.3333, 0.4862], ["Si", 0.6672, 0.6669, 0.4854], ["Si", 0.8338, 1.0, 0.4853], ["Si", 0.6663, 0.167, 0.485], ["Si", 0.8328, 0.4997, 0.485], ["Si", 0.9999, 0.8332, 0.4857], ["Si", 0.0008, 0.3334, 0.4852], ["C", 0.1667, 0.5, 0.4733], ["C", 0.3333, 0.8333, 0.4733], ["C", 0.1667, 1.0, 0.4733], ["C", 0.3333, 0.3333, 0.4733], ["C", 0.5, 0.6667, 0.4733], ["C", 0.5, 0.1667, 0.4733], ["C", 0.6667, 0.5, 0.4733], ["C", 0.8333, 0.8333, 0.4733], ["C", 0.6667, 1.0, 0.4733], ["C", 0.8333, 0.3333, 0.4733], ["C", 0.0, 0.6667, 0.4733], ["C", 0.0, 0.1667, 0.4733], ["Si", 0.1667, 0.5, 0.4364], ["Si", 0.3333, 0.8333, 0.4364], ["Si", 0.1667, 1.0, 0.4364], ["Si", 0.3333, 0.3333, 0.4364], ["Si", 0.5, 0.6667, 0.4364], ["Si", 0.5, 0.1667, 0.4364], ["Si", 0.6667, 0.5, 0.4364], ["Si", 0.8333, 0.8333, 0.4364], ["Si", 0.6667, 1.0, 0.4364], ["Si", 0.8333, 0.3333, 0.4364], ["Si", 0.0, 0.6667, 0.4364], ["Si", 0.0, 0.1667, 0.4364], ["C", 0.1667, 0.6667, 0.4241], ["C", 0.3333, 0.0, 0.4241], ["C", 0.1667, 0.1667, 0.4241], ["C", 0.3333, 0.5, 0.4241], ["C", 0.5, 0.8333, 0.4241], ["C", 0.5, 0.3333, 0.4241], ["C", 0.6667, 0.6667, 0.4241], ["C", 0.8333, 0.0, 0.4241], ["C", 0.6667, 0.1667, 0.4241], ["C", 0.8333, 0.5, 0.4241], ["C", 0.0, 0.8333, 0.4241], ["C", 0.0, 0.3333, 0.4241], ["Si", 0.1667, 0.6667, 0.3872], ["Si", 0.3333, 0.0, 0.3872], ["Si", 0.1667, 0.1667, 0.3872], ["Si", 0.3333, 0.5, 0.3872], ["Si", 0.5, 0.8333, 0.3872], ["Si", 0.5, 0.3333, 0.3872], ["Si", 0.6667, 0.6667, 0.3872], ["Si", 0.8333, 0.0, 0.3872], ["Si", 0.6667, 0.1667, 0.3872], ["Si", 0.8333, 0.5, 0.3872], ["Si", 0.0, 0.8333, 0.3872], ["Si", 0.0, 0.3333, 0.3872], ["C", 1.0, 0.5, 0.3751], ["C", 0.1667, 0.8333, 0.3751], ["C", 0.0, 0.0, 0.3751], ["C", 0.1667, 0.3333, 0.3751], ["C", 0.3333, 0.6667, 0.3751], ["C", 0.3333, 0.1667, 0.3751], ["C", 0.5, 0.5, 0.3751], ["C", 0.6667, 0.8333, 0.3751], ["C", 0.5, 1.0, 0.3751], ["C", 0.6667, 0.3333, 0.3751], ["C", 0.8333, 0.6667, 0.3751], ["C", 0.8333, 0.1667, 0.3751], ["Si", 1.0, 0.5, 0.3381], ["Si", 0.1667, 0.8333, 0.3381], ["Si", 0.0, 0.0, 0.3381], ["Si", 0.1667, 0.3333, 0.3381], ["Si", 0.3333, 0.6667, 0.3381], ["Si", 0.3333, 0.1667, 0.3381], ["Si", 0.5, 0.5, 0.3381], ["Si", 0.6667, 0.8333, 0.3381], ["Si", 0.5, 1.0, 0.3381], ["Si", 0.6667, 0.3333, 0.3381], ["Si", 0.8333, 0.6667, 0.3381], ["Si", 0.8333, 0.1667, 0.3381], ["C", 0.1667, 0.6667, 0.3258], ["C", 0.3333, 0.0, 0.3258], ["C", 0.1667, 0.1667, 0.3258], ["C", 0.3333, 0.5, 0.3258], ["C", 0.5, 0.8333, 0.3258], ["C", 0.5, 0.3333, 0.3258], ["C", 0.6667, 0.6667, 0.3258], ["C", 0.8333, 0.0, 0.3258], ["C", 0.6667, 0.1667, 0.3258], ["C", 0.8333, 0.5, 0.3258], ["C", 0.0, 0.8333, 0.3258], ["C", 0.0, 0.3333, 0.3258], ["H", 0.1667, 0.6667, 0.3049], ["H", 0.3333, 0.0, 0.3049], ["H", 0.1667, 0.1667, 0.3049], ["H", 0.3333, 0.5, 0.3049], ["H", 0.5, 0.8333, 0.3049], ["H", 0.5, 0.3333, 0.3049], ["H", 0.6667, 0.6667, 0.3049], ["H", 0.8333, 0.0, 0.3049], ["H", 0.6667, 0.1667, 0.3049], ["H", 0.8333, 0.5, 0.3049], ["H", 0.0, 0.8333, 0.3049], ["H", 0.0, 0.3333, 0.3049], ["Si", 0.9987, 0.493, 0.9994], ["Si", 0.1634, 0.8287, 0.999], ["Si", 0.9991, 0.9976, 0.9979], ["Si", 0.1689, 0.3351, 0.0013], ["Si", 0.3319, 0.6661, 0.0014], ["Si", 0.3364, 0.1712, 0.9985], ["Si", 0.5007, 0.5017, 0.0006], ["Si", 0.6638, 0.8344, 0.0018], ["Si", 0.498, 0.0023, 0.001], ["Si", 0.6669, 0.3375, 0.9996], ["Si", 0.8374, 0.6662, 0.999], ["Si", 0.8286, 0.1647, 0.0], ["C", 0.1647, 0.6637, 0.0123], ["C", 0.3308, 0.0006, 0.0113], ["C", 0.167, 0.1659, 0.0111], ["C", 0.3349, 0.5011, 0.0132], ["C", 0.4981, 0.8347, 0.0129], ["C", 0.5006, 0.3356, 0.0123], ["C", 0.6682, 0.6683, 0.0115], ["C", 0.8326, 0.9998, 0.0118], ["C", 0.6657, 0.1695, 0.0121], ["C", 0.8342, 0.4993, 0.0121], ["C", 0.0002, 0.8338, 0.0118], ["C", 0.9982, 0.3277, 0.0123], ["Si", 0.1658, 0.666, 0.0489], ["Si", 0.3323, 0.0001, 0.0486], ["Si", 0.1666, 0.1658, 0.0485], ["Si", 0.3336, 0.4999, 0.0496], ["Si", 0.4993, 0.8336, 0.0495], ["Si", 0.5, 0.3336, 0.049], ["Si", 0.6673, 0.6669, 0.0489], ["Si", 0.8338, 0.0002, 0.0489], ["Si", 0.6668, 0.1678, 0.049], ["Si", 0.8336, 0.5, 0.0487], ["Si", 0.0001, 0.8335, 0.0485], ["Si", 0.9992, 0.3318, 0.0491], ["C", 0.1667, 0.5, 0.0613], ["C", 0.3333, 0.8333, 0.0613], ["C", 0.1667, 1.0, 0.0613], ["C", 0.3333, 0.3333, 0.0613], ["C", 0.5, 0.6667, 0.0613], ["C", 0.5, 0.1667, 0.0613], ["C", 0.6667, 0.5, 0.0613], ["C", 0.8333, 0.8333, 0.0613], ["C", 0.6667, 1.0, 0.0613], ["C", 0.8333, 0.3333, 0.0613], ["C", 0.0, 0.6667, 0.0613], ["C", 0.0, 0.1667, 0.0613], ["Si", 0.1667, 0.5, 0.0982], ["Si", 0.3333, 0.8333, 0.0982], ["Si", 0.1667, 1.0, 0.0982], ["Si", 0.3333, 0.3333, 0.0982], ["Si", 0.5, 0.6667, 0.0982], ["Si", 0.5, 0.1667, 0.0982], ["Si", 0.6667, 0.5, 0.0982], ["Si", 0.8333, 0.8333, 0.0982], ["Si", 0.6667, 1.0, 0.0982], ["Si", 0.8333, 0.3333, 0.0982], ["Si", 0.0, 0.6667, 0.0982], ["Si", 0.0, 0.1667, 0.0982], ["C", 0.1667, 0.6667, 0.1105], ["C", 0.3333, 0.0, 0.1105], ["C", 0.1667, 0.1667, 0.1105], ["C", 0.3333, 0.5, 0.1105], ["C", 0.5, 0.8333, 0.1105], ["C", 0.5, 0.3333, 0.1105], ["C", 0.6667, 0.6667, 0.1105], ["C", 0.8333, 0.0, 0.1105], ["C", 0.6667, 0.1667, 0.1105], ["C", 0.8333, 0.5, 0.1105], ["C", 0.0, 0.8333, 0.1105], ["C", 0.0, 0.3333, 0.1105], ["Si", 0.1667, 0.6667, 0.1474], ["Si", 0.3333, 0.0, 0.1474], ["Si", 0.1667, 0.1667, 0.1474], ["Si", 0.3333, 0.5, 0.1474], ["Si", 0.5, 0.8333, 0.1474], ["Si", 0.5, 0.3333, 0.1474], ["Si", 0.6667, 0.6667, 0.1474], ["Si", 0.8333, 0.0, 0.1474], ["Si", 0.6667, 0.1667, 0.1474], ["Si", 0.8333, 0.5, 0.1474], ["Si", 0.0, 0.8333, 0.1474], ["Si", 0.0, 0.3333, 0.1474], ["C", 1.0, 0.5, 0.1595], ["C", 0.1667, 0.8333, 0.1595], ["C", 0.0, 0.0, 0.1595], ["C", 0.1667, 0.3333, 0.1595], ["C", 0.3333, 0.6667, 0.1595], ["C", 0.3333, 0.1667, 0.1595], ["C", 0.5, 0.5, 0.1595], ["C", 0.6667, 0.8333, 0.1595], ["C", 0.5, 1.0, 0.1595], ["C", 0.6667, 0.3333, 0.1595], ["C", 0.8333, 0.6667, 0.1595], ["C", 0.8333, 0.1667, 0.1595], ["Si", 1.0, 0.5, 0.1965], ["Si", 0.1667, 0.8333, 0.1965], ["Si", 0.0, 0.0, 0.1965], ["Si", 0.1667, 0.3333, 0.1965], ["Si", 0.3333, 0.6667, 0.1965], ["Si", 0.3333, 0.1667, 0.1965], ["Si", 0.5, 0.5, 0.1965], ["Si", 0.6667, 0.8333, 0.1965], ["Si", 0.5, 1.0, 0.1965], ["Si", 0.6667, 0.3333, 0.1965], ["Si", 0.8333, 0.6667, 0.1965], ["Si", 0.8333, 0.1667, 0.1965], ["C", 0.1667, 0.6667, 0.2088], ["C", 0.3333, 0.0, 0.2088], ["C", 0.1667, 0.1667, 0.2088], ["C", 0.3333, 0.5, 0.2088], ["C", 0.5, 0.8333, 0.2088], ["C", 0.5, 0.3333, 0.2088], ["C", 0.6667, 0.6667, 0.2088], ["C", 0.8333, 0.0, 0.2088], ["C", 0.6667, 0.1667, 0.2088], ["C", 0.8333, 0.5, 0.2088], ["C", 0.0, 0.8333, 0.2088], ["C", 0.0, 0.3333, 0.2088], ["H", 0.1667, 0.6667, 0.2296], ["H", 0.3333, 0.0, 0.2296], ["H", 0.1667, 0.1667, 0.2296], ["H", 0.3333, 0.5, 0.2296], ["H", 0.5, 0.8333, 0.2296], ["H", 0.5, 0.3333, 0.2296], ["H", 0.6667, 0.6667, 0.2296], ["H", 0.8333, 0.0, 0.2296], ["H", 0.6667, 0.1667, 0.2296], ["H", 0.8333, 0.5, 0.2296], ["H", 0.0, 0.8333, 0.2296], ["H", 0.0, 0.3333, 0.2296], ["Sr", 0.6359, 0.312, 0.6491], ["O", 0.3002, 0.7676, 0.7294], ["O", 0.6753, 0.3338, 0.5673], ["O", 0.1441, 0.8106, 0.567], ["O", 0.65, 0.8427, 0.9686], ["O", 0.2247, 0.3278, 0.7864], ["O", 0.513, 0.5373, 0.5676], ["Sr", 0.6374, 0.9218, 0.6521], ["O", 0.1371, 0.7095, 0.6846], ["O", 0.9798, 0.494, 0.5648], ["O", 0.1395, 0.138, 0.6851], ["O", 0.484, 0.6583, 0.9231], ["Sr", 0.6865, 0.2911, 0.7773], ["O", 0.1658, 0.5683, 0.6465], ["Nb", 0.5431, 0.1433, 0.707], ["O", 0.0713, 0.2859, 0.7323], ["Nb", 0.0925, 0.3618, 0.7659], ["O", 0.0657, 0.8874, 0.7054], ["O", 0.783, 0.9958, 0.9227], ["O", 0.9678, 0.7775, 0.6553], ["Nb", 0.3343, 0.5106, 0.9463], ["O", 0.1599, 0.8155, 0.9676], ["O", 0.3819, 0.6778, 0.8739], ["Sr", 0.0159, 0.1847, 0.9399], ["O", 0.189, 0.3554, 0.9691], ["O", 0.2063, 0.5288, 0.9214], ["Sr", 0.315, 0.987, 0.9379], ["O", 0.6734, 0.1207, 0.6855], ["O", 0.6611, 0.8298, 0.5656], ["Nb", 0.2434, 0.8767, 0.7078], ["O", 0.5062, 0.0055, 0.9688], ["Sr", 0.9224, 0.8223, 0.602], ["O", 0.458, 0.6961, 0.6704], ["Sr", 0.1597, 0.5273, 0.5939], ["O", 0.3221, 0.137, 0.5679], ["O", 0.7041, 0.4933, 0.6141], ["Sr", 0.3239, 0.935, 0.5953], ["O", 0.5371, 0.1489, 0.6125], ["Nb", 0.4231, 0.4584, 0.7979], ["O", 0.538, 0.3981, 0.7823], ["Sr", 0.8018, 0.0687, 0.7224], ["O", 0.4575, 0.6397, 0.7834], ["O", 0.4414, 0.5253, 0.6183], ["O", 0.6457, 0.5058, 0.9185], ["Nb", 0.4187, 0.6968, 0.7495], ["O", 0.3652, 0.2292, 0.6404], ["O", 0.3476, 0.0639, 0.7262], ["Sr", 0.4665, 0.4998, 0.8861], ["O", 0.9956, 0.4675, 0.9688], ["O", 0.3904, 0.9704, 0.6838], ["Nb", 0.019, 0.6247, 0.6523], ["O", 0.5912, 0.8514, 0.7422], ["O", 0.288, 0.4117, 0.6725], ["Sr", 0.9914, 0.1612, 0.5949], ["O", 0.7361, 0.0504, 0.6127], ["O", 0.1813, 0.5559, 0.7615], ["O", 0.5452, 0.3052, 0.6956], ["O", 0.6557, 0.3435, 0.9673], ["Nb", 0.5273, 0.3468, 0.941], ["Nb", 0.6816, 0.1491, 0.5913], ["Nb", 0.3454, 0.7241, 0.9055], ["O", 0.4978, 0.5048, 0.9678], ["O", 0.8784, 0.465, 0.6661], ["O", 0.3417, 0.6567, 0.9694], ["O", 0.5265, 0.0144, 0.5663], ["O", 0.1663, 0.338, 0.6257], ["O", 0.3568, 0.1898, 0.9667], ["Nb", 0.9919, 0.9416, 0.6755], ["O", 0.8267, 0.6402, 0.5666], ["Nb", 0.5353, 0.6993, 0.5914], ["Nb", 0.3533, 0.5797, 0.6442], ["O", 0.8055, 0.145, 0.9671], ["O", 0.1667, 0.3435, 0.5671], ["Sr", 0.453, 0.3312, 0.5948], ["O", 0.4119, 0.744, 0.6178], ["O", 0.3455, 0.3594, 0.9254], ["O", 0.9866, 0.9875, 0.5672], ["O", 0.8406, 0.6607, 0.9677], ["Nb", 0.6478, 0.9839, 0.9466], ["Nb", 0.8319, 0.4942, 0.59], ["O", 0.9105, 0.2935, 0.7787], ["O", 0.392, 0.5484, 0.7287], ["Sr", 0.1839, 0.5239, 0.7012], ["Sr", 0.7467, 0.7459, 0.9376], ["O", 0.8238, 0.9308, 0.6849], ["O", 0.9916, 0.9985, 0.9663], ["O", 0.653, 0.1771, 0.7374], ["O", 0.0384, 0.0431, 0.6401], ["O", 0.3611, 0.6847, 0.5672], ["O", 0.6844, 0.7761, 0.6148], ["Sr", 0.3265, 0.2949, 0.7158], ["Sr", 0.0021, 0.6193, 0.9394], ["O", 0.8402, 0.3344, 0.6068], ["O", 0.4463, 0.46, 0.832], ["O", 0.0043, 0.6363, 0.6141], ["O", 0.5023, 0.2078, 0.9189], ["O", 0.826, 0.1705, 0.5644], ["Nb", 0.2079, 0.2371, 0.6502], ["O", 0.2029, 0.775, 0.9062], ["O", 0.4919, 0.9121, 0.9205]]}, "definitions": "The barrier for holes is the channel's valence edge less the insulator's, and that for electrons is the insulator's conduction edge less the channel's. By our own rule, the glass's valence edge passes over one filled level for every 20 anions, which in oxides usually puts it 0.2 to 0.7 eV under the highest, and with nitrogen can put it further. Its conduction edge passes over up to as many empty levels that are spread over fewer than ten atoms.", "run_times": ["r²SCAN and HSE06 on the channel's crystal (8 atoms): 8 s on 16 vCPUs (Intel Xeon).", "melt, quench and vibrations of the glass with PET-MAD, 6 runs (99 atoms): 1,498 to 3,215 s each on 4 vCPUs (AMD EPYC).", "r²SCAN relaxation of the glass in the DFT code, 6 runs (99 atoms): 225 to 737 s each on 16 vCPUs (AMD EPYC, Intel Xeon).", "levels of the glass in the DFT code, once with HSE06 and twice with dielectric-dependent PBE0, 6 runs (99 atoms): 317 to 440 s each on 16 vCPUs (AMD EPYC, Intel Xeon).", "melt and quench of the insulator on the channel with PET-MAD, 10 runs (268 atoms): 671 to 1,529 s each on 16 vCPUs (AMD EPYC, Intel Xeon).", "r²SCAN relaxation of the stack in the DFT code, 10 runs (364 atoms): 271 to 565 s each on 16 vCPUs (AMD EPYC, Intel Xeon)."]}